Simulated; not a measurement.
{"formula": "C7H16N2O4", "space_group": "P2_1", "property": "band gap", "method": {"name": "HSE06, without phonons or spin–orbit coupling, but for the values that name the coupling", "program": "dft", "known_error": "In our tests on crystals of molecules or rare-gas atoms, HSE06's gap was 2 to 4.6 eV narrower than our G₀W₀'s and 3.8 narrower than one measured band gap, though 0.3 above one edge of absorption."}, "notes": ["HSE06's band edges were sought on its k-mesh, at points where the ground state's bands lie at or near their edges, and where its own levels pointed to a narrower gap. So a place that symmetry doesn't fix is usually taken from those bands, and is only rough.", "Coordinates of k are in the reciprocal axes of the conventional cell."], "values": {"band_gap_eV": 6.29, "gap_type": "indirect", "valence_top_at": "near k = (0.28, 0, 0.44)", "conduction_bottom_at": "zone-boundary point k = (0.5, 0, 0)", "least_direct_gap_eV": 6.33, "least_direct_gap_at": "near k = (0.32, 0, 0.1)", "band_gap_with_spin_orbit_eV": 6.28}, "structure": {"cell": {"a": 5.367, "b": 7.443, "c": 11.79, "beta": 92.54}, "sites": [["C", "2a", 0.1036, 0, 0.1891], ["C", "2a", 0.1365, 0.7505, 0.725], ["C", "2a", 0.1157, 0.1595, 0.2702], ["C", "2a", 0.3596, 0.2213, 0.9333], ["C", "2a", 0.3397, 0.6709, 0.4319], ["C", "2a", 0.3627, 0.9284, 0.167], ["C", "2a", 0.3678, 0.7708, 0.084], ["H", "2a", -0.0156, 0.9894, 0.657], ["H", "2a", -0.0119, 0.8943, 0.2245], ["H", "2a", 0.0144, 0.0414, 0.1081], ["H", "2a", 0.0434, 0.625, 0.128], ["H", "2a", 0.1111, 0.8547, 0.5608], ["H", "2a", 0.198, 0.8025, 0.8081], ["H", "2a", 0.1786, 0.1152, 0.3555], ["H", "2a", 0.2772, 0.6566, 0.6966], ["H", "2a", 0.2524, 0.2568, 0.2414], ["H", "2a", 0.2965, 0.9764, 0.6502], ["H", "2a", 0.273, 0.808, 0.0036], ["H", "2a", 0.2747, 0.4972, 0.0822], ["H", "2a", 0.3045, 0.5885, 0.2123], ["H", "2a", 0.4588, 0.8869, 0.2469], ["H", "2a", 0.4735, 0.0367, 0.1317], ["H", "2a", 0.5081, 0.2163, 0.5075], ["O", "2a", 0.1288, 0.7402, 0.439], ["O", "2a", 0.245, 0.306, 0.0066], ["O", "2a", 0.267, 0.1025, 0.868], ["O", "2a", 0.3951, 0.5521, 0.3609], ["N", "2a", 0.1304, 0.904, 0.6443], ["N", "2a", 0.2391, 0.6121, 0.1299]], "relaxed_in": "r²SCAN+rVV10", "starting_structure": "a measured one from the Crystallography Open Database"}, "ground_state": {"method": "r²SCAN+rVV10", "program": "dft", "energy_above_hull_meV_per_atom": 88, "band_gap_eV": 4.96, "magnetic_order": "none"}, "notes_on_the_results": {"notes": ["The gap with spin–orbit coupling is HSE06's, less the 0.01 eV that the coupling takes from the gap in r²SCAN on this structure."]}, "run_times": {"this_property": ["HSE06 single point with band energies (58 atoms, 18 k-points, bands at 8 k-points): 35 s on 16 vCPUs (Intel Xeon).", "r²SCAN single point, 2 runs (58 atoms): 9 s (24 k-points) and 26 s (105 k-points) on 16 vCPUs (Intel Xeon).", "r²SCAN single point with band energies, 3 runs (58 atoms, 24 k-points): from 12 s (bands at 10 k-points) to 32 s (bands at 77 k-points) on 16 vCPUs (Intel Xeon), summing to 59 s.", "r²SCAN+SOC single point with band energies (58 atoms, 24 k-points, with a search for the band edges over many further k-points): 3.4 min on 16 vCPUs (Intel Xeon).", "Together these used 89 vCPU-minutes.", "Of these, the runs added for a study of the band edges with spin–orbit coupling (methods run: r²SCAN, r²SCAN+SOC) used 79 vCPU-minutes.", "A calculation may also rest on runs that weren't added for it."]}}